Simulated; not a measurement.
{"formula": "CaV2Al4", "space_group": "I4/mmm", "property": "altermagnetism and spin splitting", "method": {"name": "r²SCAN", "program": "dft", "known_error": "Its classing of a given order agreed with a second analysis for all 137 antiferromagnets in our tests, so it is as sure as the calculated order and structure."}, "notes": ["The remaining notes are on the crystal's structure and ground state.", "r²SCAN can give a metal moments that are too large, or that the real one lacks, and can choose the wrong order."], "structure": {"cell": {"a": 6.802, "c": 5.308}, "sites": [["Ca", "2a", 0, 0, 0], ["V", "4d", 0, 0.5, 0.25], ["Al", "8h", 0.3018, 0.3018, 0]], "relaxed_in": "r²SCAN", "starting_structure": "a calculated one from the Alexandria database"}, "values": {"is_altermagnet": false, "largest_spin_moment_within_a_sphere_μB": 2.0}, "ground_state": {"method": "r²SCAN", "program": "dft", "energy_above_hull_meV_per_atom": 26, "magnetic_order": "antiferromagnetic"}, "notes_on_the_results": {"notes": ["In the calculated order, spins are opposed in all of the V–V pairs at 2.65 Å. The real crystal's pattern can be another.", "It isn't an altermagnet, since a translation takes one spin's atoms to the other's, which makes the two spins' bands the same at every k-point. None of the orders that were searched is one."]}}